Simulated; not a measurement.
{"formula": "Tl3RuBr2F6", "space_group": "C2/m", "property": "electric field gradients and quadrupole couplings", "method": {"name": "r²SCAN", "program": "dft", "known_error": "In our tests on 74 crystals, none a known magnet or with a U, 83 quadrupole couplings lay typically 10% from the measured ones, but small ones can be far off, and in four salts with nearly degenerate d orbitals Fe's Mössbauer splittings were mostly 1.6 to 3 times too large."}, "notes": ["The gradients are for atoms at rest. Vzz is the tensor's principal value of largest size. A coupling is the size of eQVzz/h, for the isotope's tabulated quadrupole moment Q (Stone, IAEA, INDC(NDS)-0833, 2021). A site's number counts its element's sites in the structure's order.", "Spin–orbit coupling is left out, which can move the gradients at and beside Tl. In our tests it moved some heavy elements' by next to nothing, and Bi's in Bi₂Se₃ by over half.", "We haven't compared a gradient at Tl1 and Tl2 with measurement, so the known error doesn't cover it.", "The gradients are those of the magnetic state, whose order, uneven filling of the orbitals or slight distortion can give a site a gradient or an asymmetry that the structure's symmetry forbids. Where it makes a site's atoms differ, the largest is given. An NQR line leaves out the hyperfine field of that order, which would split it.", "The remaining notes are on the crystal's structure and ground state.", "Without a U, r²SCAN can turn an insulating oxide or halide with moments into a metal.", "The magnetic orders were compared without spin–orbit coupling, which is strong on Ru, and can change which is lowest.", "r²SCAN can give a metal moments that are too large, or that the real one lacks, and can choose the wrong order."], "caution": "The crystal's structure or ground state is in some doubt; see the notes after the results.", "structure": {"cell": {"a": 15.51, "b": 7.634, "c": 5.028, "beta": 91.71}, "sites": [["Tl", "2a", 0, 0, 0], ["Tl", "4f", 0.25, 0.25, 0.5], ["Ru", "2d", 0, 0.5, 0.5], ["Br", "4i", 0.2033, 0, 0.0011], ["F", "4i", 0.3912, 0, 0.6569], ["F", "8j", 0.0409, 0.3228, 0.73]], "relaxed_in": "r²SCAN", "starting_structure": "a calculated one from the Alexandria database"}, "values": {"sites": {"Tl1": {"Vzz_1e21_V_per_m2": -23.2, "asymmetry": 0.5}, "Tl2": {"Vzz_1e21_V_per_m2": 17.3, "asymmetry": 0.62}, "Ru": {"Vzz_1e21_V_per_m2": -2.65, "asymmetry": 0.34, "isotope": "101Ru", "quadrupole_coupling_size_MHz": 29.5, "highest_NQR_line_MHz": 8.65}, "Br": {"Vzz_1e21_V_per_m2": 11.3, "asymmetry": 0.16, "Vzz_axis": "along c", "isotope": "79Br", "quadrupole_coupling_size_MHz": 84.4, "highest_NQR_line_MHz": 42.4}, "F1": {"Vzz_1e21_V_per_m2": 13.4, "asymmetry": 0.06}, "F2": {"Vzz_1e21_V_per_m2": 13.8, "asymmetry": 0.03}}}, "ground_state": {"method": "r²SCAN", "program": "dft", "energy_above_hull_meV_per_atom": 77, "magnetic_order": "antiferromagnetic", "kind_of_order_is_decided_in_this_method": false}, "notes_on_the_results": {"notes": ["By Löwdin's projections, Br's p orbital along the axis of Vzz holds 1.71 electrons, and the two across it 1.82 each on average. These counts move charge from anions to cations, so they compare only between sites with like neighbours, and to about 0.03 electron. In our tests an imbalance of under 0.2 electron followed the gradient poorly.", "At Tl1, Tl2, Ru, F1 and F2, a coarser mesh of k-points may change the gradient by up to a quarter, or by 0.04 × 10²¹ V/m² where it is small.", "The remaining notes are on the crystal's structure and ground state.", "The magnetic order is undecided, since the lowest states are too close to rank with confidence."]}, "run_times": {"this_property": ["r²SCAN single point with electric field gradients, 2 runs (24 atoms, spin-polarised): 57 s (150 k-points) and 3.7 min (392 k-points) on 16 vCPUs (Intel Xeon).", "r²SCAN single point (24 atoms, 192 k-points, spin-polarised): 3.3 min on 16 vCPUs (Intel Xeon).", "Together these used 2.1 vCPU-hours."]}}